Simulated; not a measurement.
{"formula": "C6H4F2", "space_group": "P2_1/c", "property": "relaxed structure and formation energy", "method": {"name": "r²SCAN+rVV10", "program": "dft", "known_error": "On molecular and organic crystals with hydrogen in our tests, none with a Hubbard U, it put 14 formation energies 0.1 eV per atom below their measured enthalpies, and made volumes 5% too small, on average. Its competing phases and elements may have used any of our builds. Put on one zero, their energies agreed within 0.13 meV per atom in nine of ten, but about one magnetic run in fifty ended in another state."}, "notes": ["A learned potential took the relaxation's first steps, and DFT finished it. No distortion of lower symmetry was looked for, except any that an order of spins or orbitals brings, so the crystal may be unstable against one.", "The hull is built from a list of measured and predicted phases of these elements, in the same method. Most of those were relaxed by a learned potential and then loosely by DFT, which in a few left the potential's cell as it was.", "The formation energy leaves out zero-point energy, which matters with so much hydrogen.", "The cohesive energy is relative to free atoms, and not to free molecules.", "An organic compound can lie far above the hull and still keep, since its bonds change only over high barriers.", "A label such as C1 counts that element's sites, in the structure's order.", "The formation energy is relative to graphite, H₂ molecules and F₂ molecules.", "In a crystal of molecules, the gap in r²SCAN+rVV10 was typically 35 to 45% narrower than by G₀W₀ in our tests."], "values": {"formation_energy_eV_per_atom": -0.36, "energy_above_hull_meV_per_atom": 253, "cohesive_energy_eV_per_atom": 5.14, "band_gap_eV": 4.17, "gap_is_direct": false, "least_direct_gap_eV": 4.29, "density_g_per_cm3": 1.6, "volume_Å3_per_atom": 9.84, "magnetic_order": "none", "dimensions_of_bonding": 0, "is_polar": false, "nearest_neighbours_Å": {"C–H": 1.08, "C–F": 1.35}, "neighbours": {"C1": "1 H at 1.08 Å and 2 C at 1.38 and 1.39 Å (C–C–C 118°)", "C2": "1 F at 1.35 Å and 2 C at 1.38 Å", "C3": "1 H at 1.08 Å and 2 C at 1.38 and 1.39 Å (C–C–C 119°)", "H1": "1 C at 1.08 Å", "H2": "1 C at 1.08 Å", "F": "1 C at 1.35 Å"}, "lowest_mixture_of_other_formulas": [{"formula": "C", "share_of_atoms": 0.458}, {"formula": "HF", "space_group": "Cmc2_1", "share_of_atoms": 0.333, "formation_energy_eV_per_atom": -1.678, "structure_is_from": "our own calculations"}, {"formula": "CH4", "space_group": "I-43m", "share_of_atoms": 0.208, "formation_energy_eV_per_atom": -0.258, "structure_is_from": "the Materials Project"}], "energy_above_that_mixture_meV_per_atom": 253}, "structure": {"cell": {"a": 5.744, "b": 6.085, "c": 6.877, "beta": 100.75}, "sites": [["C", "4e", 0.0612, 0.204, 0.0896], ["C", "4e", 0.1659, 0.66, 0.5108], ["C", "4e", 0.2314, 0.0398, 0.1005], ["H", "4e", 0.1043, 0.1367, 0.6569], ["H", "4e", 0.4104, 0.0654, 0.1799], ["F", "4e", 0.3314, 0.6792, 0.0245]], "relaxed_in": "r²SCAN+rVV10", "before_relaxation": {"source": "a measured one from the Crystallography Open Database", "space_group": "P2_1/c", "cell": {"a": 5.809, "b": 6.53, "c": 7.19, "beta": 101.89}, "sites": [["C", "4e", 0.068, 0.1896, 0.0809], ["C", "4e", 0.1544, 0.6559, 0.5211], ["C", "4e", 0.226, 0.0298, 0.1025], ["H", "4e", 0.1094, 0.1756, 0.6321], ["H", "4e", 0.3832, 0.0422, 0.1697], ["F", "4e", 0.3109, 0.6863, 0.0435]]}}, "measured": ["The calculation began from the structure of COD 4116821 (doi:10.1021/ja981198e)."], "notes_on_the_results": {"notes": ["Its volume ends 12% smaller and its cell's b ends 7% shorter than in the measured structure from which it began. The calculation leaves out thermal and zero-point expansion.", "The strongest bonds, judged by their lengths, form separate C₆H₄F₂ groups, and the shortest contact between those is H–F at 2.39 Å. Between atoms other than H it is F–F at 2.98 Å.", "Another structure of this formula, in space group C2/c, made of separate C₆H₄F₂ molecules whose atoms are bonded differently, lies 1 meV per atom below the crystal, which counts as a tie, and its volume is about 2% larger.", "No moments survive from a start with parallel spins.", "The band gap is indirect, from the zone-boundary point k = (0.5, 0, 0) to the zone-boundary point k = (0.5, 0.5, −0.5). The least direct gap lies at the zone-boundary point k = (0.5, 0, 0). Here k is in the reciprocal axes of the conventional cell."]}, "run_times": {"relaxation_and_ground_state": ["The learned potential PET-MAD, first guess at the structure, which DFT may not use (24 atoms): 22 s on 4 vCPUs (AMD EPYC).", "r²SCAN+rVV10 single point (24 atoms, 36 k-points, spin-polarised): 6 s on 16 vCPUs (AMD EPYC).", "r²SCAN+rVV10 relaxation, 3 runs (24 atoms): from 5 s (40 k-points, 2 steps) to 17 s (36 k-points, 14 steps) on 16 vCPUs (AMD EPYC), summing to 32 s.", "r²SCAN+rVV10 single point with band energies, 2 runs (24 atoms, 40 k-points): 6 s (bands at 55 k-points) and 8 s (bands at 103 k-points) on 16 vCPUs (AMD EPYC).", "Together these used 15 vCPU-minutes."]}}